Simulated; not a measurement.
{"material": "amorphous SiO₂/largely crystalline HfO₂ with an oxide layer of 75% Sr and 25% Zr", "family": "dipole layers between amorphous silica and largely crystalline hafnia", "design": {"dopant": "Sr", "codopant": "Zr", "share": 25}, "added_cations_1e14_per_cm2": {"Sr": 5.44, "Zr": 1.81}, "method": "Learned potentials made this structure. NEP89 quenched the two films, and PET-MAD relaxed them, and then, with every mass set to 25 u, melted the middle of the stack at 5000 K, held it at 3200 K for 4.5 ps, cooled it to 1400 K in 9 ps and then to 100 K, and relaxed it. r²SCAN at 500 eV (PAW, Γ point, dipole correction) then relaxed it for up to 12 steps, towards 0.12 eV/Å. Atoms tagged 0 stayed where the potentials put them, and those tagged 2 moved as one body. The undoped stacks' and crystalline oxides' values were calculated beforehand in the DFT code, with the same PAW files. A threshold shift is the vacuum step of a blank, which is the same stack with a layer of HfO₂, less this stack's.", "check_against_measurements": "This method missed its check: for six elements, differences between mean shifts were 0.32 V off, where 0.25 was allowed and predicting no change gives 0.44. That supports a large change's direction, and not its size. The other quantities are unchecked. Measured with Sr alone, in other stacks: the most negative of five caps of unknown dose (Kirsch et al., Applied Physics Letters, 2008), whose shifts were 0.25 to 0.6 V in size (Sivasubramani et al., VLSI Symposium 2007). No measured shift was compared for Zr.", "limits": "There is no silicon channel, gate metal or fixed charge, and the layer was put at the interface by hand. The potentials have no explicit long-range electrostatics. PET-MAD's energies favour large dipoles more than r²SCAN's do, so it probably exaggerates differences between layers. The slab's free faces can set its gap. The melt's height is fixed by an assumed volume for each oxide, which the added thickness mostly repeats.", "note": "This is one small glass. Its step scatters from glass to glass by 0.6 to 1.2 V, depending on the layer, so only the mean of many is a prediction. A state's shares are as the DFT code divides it among the atoms, and another division would give other shares.", "zero_of_the_shifts": "The blank only adds HfO₂ to HfO₂, which should shift nothing, yet its vacuum step lies 0.26 ± 0.05 V from that of the stack with no layer, for an unknown cause. So the zero of these shifts is unsure by about that much, and those from the blank were mostly more negative than the measured ones.", "threshold_shift_of_all_cells_V": {"mean": -1.057, "standard_error": 0.075, "cells": 128, "mean_from_the_stack_with_no_layer": -0.793}, "r2SCAN": {"vacuum_step_hafnia_less_silica_eV": -0.55, "slab_gap_eV": 2.607, "highest_filled_state_shares": {"Si": 0.05, "O": 0.95, "Hf": 0.0, "Sr": 0.0, "Zr": 0.0}, "lowest_empty_state_shares": {"Si": 0.12, "O": 0.56, "Hf": 0.27, "Sr": 0.03, "Zr": 0.01}, "threshold_shift_V": -1.367, "largest_force_left_eV_per_angstrom": 0.549, "dopants": {"Sr": {"effective_coordination_number": 5.77, "oxygen_bond_angstrom": 2.575, "share_of_its_oxygens_on_Si": 0.66, "share_of_its_oxygens_on_Hf": 0.41}, "Zr": {"effective_coordination_number": 5.67, "oxygen_bond_angstrom": 2.14, "share_of_its_oxygens_on_Si": 0.36, "share_of_its_oxygens_on_Hf": 0.55}}, "Si_O_Si_bridges": 41, "oxygens_on_one_Si": 14, "O_O_bonds": 0}, "structure_from_the_learned_potentials": {"cell_angstrom": [10.5, 10.5, 29.0], "elements": "Si Si O O Si O Si O O O O O Si O O O Si O O O O Si O O Si O O O O O Si O O O O O O Si O O Si O O O Si O O O O O O Si O Si O O O Si O Si Si O Si Si Si Si Si O Si O Si O O O O Hf O Hf O O Hf O O Hf Hf Hf O Hf Hf O Hf O O O O O O O O Hf Hf O O O Hf Hf O Hf O O O O O Hf O O Hf Hf O O O Hf O O O O O Hf O O O Hf Hf O O O O Hf Hf Hf O O O O Sr Sr O Zr O O Sr O Sr O Zr O Sr O Sr O O O", "tags": "111011001010100101001111001110011000111011100111001000000111101000000110222122221111121121111222212122212212221121122211112111211122212211212121111111111111111111", "positions_angstrom": [[9.384, 7.878, 11.594], [10.162, 3.492, 11.252], [9.655, 7.61, 9.977], [8.092, 8.083, 7.713], [0.212, 2.886, 9.004], [7.958, 8.617, 11.829], [3.524, 4.917, 7.738], [3.116, 3.634, 6.794], [2.014, 10.29, 10.614], [4.098, 6.416, 5.246], [3.934, 2.851, 11.253], [0.769, 2.7, 5.817], [1.504, 9.744, 12.106], [2.774, 8.664, 6.216], [2.64, 6.227, 7.379], [7.539, 1.837, 9.76], [5.498, 5.743, 5.878], [0.27, 4.329, 9.848], [1.29, 6.825, 5.29], [4.812, 10.078, 5.81], [3.717, 8.4, 10.258], [4.666, 3.442, 9.913], [7.384, 7.487, 14.114], [4.533, 0.327, 10.88], [6.309, 0.128, 6.004], [5.06, 5.32, 7.385], [5.346, 7.951, 12.364], [3.106, 6.418, 11.809], [3.557, 4.514, 9.31], [6.863, 2.955, 7.448], [2.055, 2.389, 6.773], [5.035, 2.18, 8.958], [2.836, 8.916, 12.71], [10.346, 6.828, 7.632], [1.585, 2.335, 8.331], [8.13, 5.674, 8.726], [1.03, 0.356, 13.164], [4.711, 1.549, 11.983], [6.332, 2.029, 12.039], [6.619, 6.899, 5.822], [0.265, 0.668, 14.629], [10.304, 2.076, 10.355], [6.157, 6.795, 16.624], [3.594, 10.123, 8.245], [2.75, 7.057, 5.985], [4.513, 6.01, 14.801], [6.102, 4.029, 10.413], [4.209, 1.518, 13.479], [6.418, 1.572, 5.245], [9.166, 7.465, 5.39], [8.532, 3.555, 11.573], [3.431, 10.082, 6.639], [10.021, 4.987, 5.88], [7.791, 7.989, 6.105], [2.642, 0.963, 6.275], [6.151, 4.342, 5.271], [6.517, 0.387, 7.589], [3.825, 7.84, 11.842], [0.275, 8.723, 11.866], [3.485, 9.993, 9.912], [7.195, 2.924, 10.938], [9.66, 3.036, 7.8], [5.917, 5.557, 15.548], [9.029, 7.041, 8.552], [10.364, 6.546, 6.02], [6.956, 3.012, 5.814], [6.589, 1.735, 8.475], [8.534, 3.008, 5.418], [9.867, 3.431, 6.226], [0.577, 3.868, 12.443], [6.778, 8.509, 13.011], [7.341, 9.453, 5.552], [6.001, 7.381, 23.749], [8.394, 9.13, 21.742], [3.194, 0.38, 23.696], [3.183, 5.482, 16.353], [5.672, 2.131, 21.938], [9.81, 0.377, 22.227], [6.001, 0.381, 23.749], [3.144, 9.132, 21.739], [8.579, 5.78, 19.591], [5.558, 0.492, 16.305], [4.109, 5.594, 18.205], [2.808, 2.122, 19.604], [8.728, 2.123, 19.373], [7.145, 9.13, 23.326], [1.767, 3.789, 19.902], [5.451, 3.766, 18.434], [4.559, 7.381, 22.222], [1.876, 7.395, 19.12], [8.793, 9.106, 19.582], [7.203, 4.97, 14.792], [5.283, 4.234, 16.409], [5.672, 5.63, 21.937], [3.143, 2.132, 21.74], [0.752, 0.377, 23.752], [3.143, 5.634, 21.74], [9.738, 2.15, 17.676], [8.442, 3.882, 23.701], [5.669, 7.088, 18.592], [1.897, 5.628, 23.327], [6.001, 3.882, 23.751], [0.422, 9.129, 21.939], [9.312, 3.898, 20.045], [7.146, 5.63, 23.327], [1.897, 2.128, 23.327], [1.797, 0.297, 19.683], [7.146, 2.13, 23.327], [0.751, 3.879, 23.755], [3.192, 3.88, 23.695], [10.127, 9.038, 17.992], [7.381, 7.63, 19.378], [8.393, 2.132, 21.743], [3.161, 9.105, 19.494], [6.817, 2.286, 18.767], [3.193, 7.381, 23.698], [9.809, 7.378, 22.227], [4.56, 3.882, 22.223], [4.945, 8.941, 18.218], [9.747, 7.372, 20.175], [4.321, 3.851, 20.093], [2.634, 5.543, 19.661], [0.421, 5.629, 21.94], [2.171, 7.146, 16.044], [1.791, 2.061, 17.694], [4.288, 2.112, 18.114], [0.421, 2.129, 21.942], [0.509, 3.492, 16.559], [9.996, 4.681, 15.395], [4.402, 0.328, 20.017], [0.753, 7.378, 23.752], [1.898, 9.127, 23.326], [9.809, 3.878, 22.228], [9.19, 0.377, 14.689], [8.442, 7.381, 23.702], [8.442, 0.379, 23.7], [9.596, 0.437, 20.078], [5.672, 0.43, 18.254], [4.561, 0.382, 22.224], [0.918, 0.219, 17.792], [5.672, 9.131, 21.936], [9.545, 5.886, 17.919], [8.393, 5.633, 21.742], [4.299, 7.327, 20.125], [3.658, 8.91, 15.429], [7.984, 9.115, 15.924], [6.722, 5.212, 18.986], [0.484, 7.115, 17.319], [1.544, 5.154, 17.643], [9.529, 6.549, 12.495], [2.76, 4.319, 13.049], [9.738, 7.434, 15.66], [6.996, 1.555, 14.467], [1.153, 10.328, 15.734], [8.959, 6.076, 14.419], [2.608, 9.676, 17.612], [3.377, 1.75, 15.796], [0.634, 2.182, 15.046], [1.486, 6.518, 9.948], [6.48, 9.863, 13.793], [7.549, 10.226, 18.429], [2.409, 3.945, 15.475]]}, "structure_after_r2SCAN": {"cell_angstrom": [10.5, 10.5, 29.0], "elements": "Si Si O O Si O Si O O O O O Si O O O Si O O O O Si O O Si O O O O O Si O O O O O O Si O O Si O O O Si O O O O O O Si O Si O O O Si O Si Si O Si Si Si Si Si O Si O Si O O O O Hf O Hf O O Hf O O Hf Hf Hf O Hf Hf O Hf O O O O O O O O Hf Hf O O O Hf Hf O Hf O O O O O Hf O O Hf Hf O O O Hf O O O O O Hf O O O Hf Hf O O O O Hf Hf Hf O O O O Sr Sr O Zr O O Sr O Sr O Zr O Sr O Sr O O O", "tags": "111011001010100101001111001110011000111011100111001000000111101000000110222122221111121121111222212122212212221121122211112111211122212211212121111111111111111111", "positions_angstrom": [[9.578, 7.843, 11.442], [10.055, 3.577, 11.199], [9.783, 7.77, 9.825], [8.092, 8.083, 7.713], [0.214, 2.884, 9.006], [8.09, 8.415, 11.723], [3.524, 4.917, 7.738], [3.116, 3.634, 6.794], [2.199, 10.179, 10.583], [4.098, 6.416, 5.246], [3.909, 2.667, 11.232], [0.769, 2.7, 5.817], [1.732, 9.614, 12.066], [2.774, 8.664, 6.216], [2.64, 6.227, 7.379], [7.556, 1.884, 9.729], [5.498, 5.743, 5.878], [0.316, 4.334, 9.853], [1.29, 6.825, 5.29], [4.812, 10.078, 5.81], [3.892, 8.255, 10.151], [4.596, 3.378, 9.912], [7.742, 6.79, 13.715], [4.752, 0.197, 10.716], [6.309, 0.128, 6.004], [5.06, 5.32, 7.385], [5.485, 7.555, 12.264], [3.153, 6.226, 11.654], [3.508, 4.452, 9.295], [6.863, 2.955, 7.448], [2.055, 2.389, 6.773], [5.024, 2.166, 8.923], [3.032, 8.705, 12.581], [10.346, 6.828, 7.632], [1.585, 2.335, 8.331], [8.13, 5.674, 8.726], [1.358, 0.267, 13.109], [4.811, 1.379, 11.854], [6.372, 1.991, 11.946], [6.619, 6.899, 5.822], [0.304, 0.52, 14.397], [10.269, 2.124, 10.383], [6.272, 6.107, 16.078], [3.594, 10.123, 8.245], [2.75, 7.057, 5.985], [5.026, 4.966, 14.203], [5.995, 4.036, 10.406], [4.462, 1.029, 13.333], [6.418, 1.572, 5.245], [9.166, 7.465, 5.39], [8.446, 3.702, 11.457], [3.431, 10.082, 6.639], [10.021, 4.987, 5.88], [7.791, 7.989, 6.105], [2.642, 0.963, 6.275], [6.151, 4.342, 5.271], [6.517, 0.387, 7.589], [3.96, 7.6, 11.702], [0.397, 8.739, 11.826], [3.634, 9.858, 9.866], [7.146, 2.982, 10.876], [9.66, 3.036, 7.8], [6.419, 4.789, 15.052], [9.029, 7.041, 8.552], [10.364, 6.546, 6.02], [6.956, 3.012, 5.814], [6.589, 1.735, 8.475], [8.534, 3.008, 5.418], [9.867, 3.431, 6.226], [0.279, 3.94, 12.531], [6.994, 7.95, 12.88], [7.341, 9.453, 5.552], [6.492, 6.7, 23.302], [8.885, 8.448, 21.295], [3.685, -0.301, 23.25], [3.801, 4.775, 15.961], [6.163, 1.449, 21.491], [10.302, -0.304, 21.78], [6.492, -0.3, 23.302], [3.635, 8.45, 21.293], [9.083, 5.061, 19.113], [5.823, -0.064, 16.014], [4.628, 4.888, 17.824], [3.187, 1.557, 19.226], [9.082, 1.429, 19.01], [7.636, 8.448, 22.88], [2.172, 3.226, 19.54], [5.886, 3.093, 18.049], [5.05, 6.699, 21.775], [2.384, 6.813, 18.71], [9.265, 8.402, 19.114], [7.871, 4.338, 14.519], [5.909, 3.496, 16.017], [6.163, 4.948, 21.49], [3.634, 1.45, 21.293], [1.243, -0.304, 23.306], [3.634, 4.952, 21.293], [9.916, 1.781, 17.312], [8.933, 3.2, 23.254], [6.126, 6.407, 18.118], [2.388, 4.946, 22.88], [6.492, 3.2, 23.304], [0.913, 8.448, 21.492], [9.738, 3.206, 19.66], [7.637, 4.948, 22.88], [2.388, 1.447, 22.88], [2.331, -0.368, 19.363], [7.637, 1.448, 22.881], [1.242, 3.197, 23.308], [3.683, 3.199, 23.248], [10.546, 8.272, 17.559], [7.948, 6.951, 18.597], [8.884, 1.45, 21.296], [3.596, 8.464, 19.024], [7.148, 1.602, 18.529], [3.684, 6.7, 23.251], [10.3, 6.697, 21.78], [5.051, 3.2, 21.776], [5.365, 8.276, 17.718], [10.18, 6.657, 19.73], [4.745, 3.189, 19.692], [3.102, 4.95, 19.235], [0.912, 4.947, 21.494], [2.799, 6.441, 15.557], [1.971, 1.49, 17.452], [4.612, 1.504, 17.729], [0.912, 1.447, 21.495], [0.842, 3.109, 16.477], [11.033, 4.69, 15.122], [4.927, -0.378, 19.612], [1.244, 6.697, 23.305], [2.389, 8.446, 22.879], [10.3, 3.197, 21.781], [9.265, 0.163, 14.151], [8.933, 6.699, 23.255], [8.934, -0.302, 23.253], [10.18, -0.24, 19.512], [6.083, -0.178, 17.926], [5.052, -0.3, 21.777], [1.216, -0.437, 17.594], [6.163, 8.45, 21.49], [10.151, 4.942, 17.47], [8.884, 4.951, 21.295], [4.833, 6.674, 19.676], [4.667, 8.212, 15.24], [8.656, 8.747, 15.545], [7.194, 4.554, 18.548], [0.969, 6.343, 16.608], [2.157, 4.606, 17.307], [9.942, 6.422, 12.09], [2.639, 4.166, 13.026], [10.149, 6.972, 15.142], [7.026, 1.09, 14.236], [0.895, 10.063, 15.583], [9.517, 5.495, 13.921], [2.943, 9.157, 17.133], [3.464, 0.936, 15.521], [0.614, 2.032, 14.811], [1.476, 6.522, 9.9], [6.698, 9.142, 13.895], [8.001, 9.667, 18.079], [2.886, 3.226, 15.288]]}, "run_times": ["melt and quench of 2 cells with the learned potential PET-MAD, 64 runs (162 atoms): 3,407 to 6,170 s each on 4 vCPUs (AMD EPYC).", "r²SCAN relaxation, 128 runs (162 atoms): 111 to 1,262 s each on 16 vCPUs (AMD EPYC, Intel Xeon).", "HSE06 single point, 4 runs (162 atoms): 439 to 702 s each on 16 vCPUs (AMD EPYC)."]}